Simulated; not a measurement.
{"formula": "LaRuAsF", "space_group": "P4/nmm", "property": "electric field gradients and quadrupole couplings", "method": {"name": "r²SCAN", "program": "dft", "known_error": "In our tests on 74 crystals, none a known magnet or with a U, 83 quadrupole couplings lay typically 10% from the measured ones, but small ones can be far off, and in four salts with nearly degenerate d orbitals Fe's Mössbauer splittings were mostly 1.6 to 3 times too large."}, "notes": ["The gradients are for atoms at rest. Vzz is the tensor's principal value of largest size. A coupling is the size of eQVzz/h, for the isotope's tabulated quadrupole moment Q (Stone, IAEA, INDC(NDS)-0833, 2021).", "The gradients are those of the magnetic state, whose order, uneven filling of the orbitals or slight distortion can give a site a gradient or an asymmetry that the structure's symmetry forbids. Where it makes a site's atoms differ, the largest is given. An NQR line leaves out the hyperfine field of that order, which would split it."], "caution": "Some of these results are doubtful; see the notes after them.", "values": {"sites": {"La": {"Vzz_1e21_V_per_m2": -2.27, "asymmetry": 0.0, "isotope": "139La", "quadrupole_coupling_size_MHz": 11.3, "highest_NQR_line_MHz": 2.42}, "Ru": {"Vzz_1e21_V_per_m2": 1.77, "asymmetry": 0.0, "isotope": "101Ru", "quadrupole_coupling_size_MHz": 19.7, "highest_NQR_line_MHz": 5.92}, "As": {"Vzz_1e21_V_per_m2": -4.38, "asymmetry": 0.0, "Vzz_axis": "along c", "isotope": "75As", "quadrupole_coupling_size_MHz": 32.9, "highest_NQR_line_MHz": 16.5}, "F": {"Vzz_1e21_V_per_m2": 0.71, "asymmetry": 0.0}}}, "structure": {"origin_choice": 2, "cell": {"a": 4.162, "c": 8.281}, "sites": [["La", "2c", 0.25, 0.25, 0.3124], ["Ru", "2a", 0.75, 0.25, 0], ["As", "2c", 0.25, 0.25, 0.8456], ["F", "2b", 0.75, 0.25, 0.5]], "relaxed_in": "r²SCAN", "starting_structure": "a calculated one from the Alexandria database"}, "ground_state": {"method": "r²SCAN", "program": "dft", "energy_above_hull_meV_per_atom": 37, "magnetic_order": "ferromagnetic", "kind_of_order_is_decided_in_this_method": false}, "notes_on_the_results": {"notes": ["By Löwdin's projections, As's p orbital along the axis of Vzz holds 1.26 electrons, and the two across it 1.18 each on average. These counts move charge from anions to cations, so they compare only between sites with like neighbours, and to about 0.03 electron. In our tests an imbalance of under 0.2 electron followed the gradient poorly.", "At La, Ru and F, a coarser mesh of k-points may change the gradient by up to a quarter, or by 0.04 × 10²¹ V/m² where it is small.", "The remaining notes are on the crystal's structure and ground state.", "The magnetic order is undecided, since the lowest states are too close to rank with confidence. DFT often gives a metal weak moments that the real one lacks, so this one's may not be real."]}, "run_times": {"this_property": ["r²SCAN single point with electric field gradients, 2 runs (8 atoms, spin-polarised): 32 s (1,280 k-points) and 46 s (2,744 k-points) on 16 vCPUs (AMD EPYC).", "r²SCAN single point (8 atoms, 576 k-points, spin-polarised): 73 s on 4 vCPUs (AMD EPYC).", "Together these used 26 vCPU-minutes."]}}